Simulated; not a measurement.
{"formula": "BaLa2IrO6(O2)", "space_group": "P2/m", "property": "magnetic ordering temperature, exchange couplings and magnons", "method": {"name": "r²SCAN linear response, with a classical Monte Carlo", "program": "The DFT code and UppASD 6.0.2", "known_error": "On insulators it came within a fifth of the measured ordering temperature for 10 of 16 in our first test, but within a quarter for only 3 of 11 in a second, where it gave 0.5 to 5 times the measured one."}, "notes": ["The spins are turned slightly, with all the electrons free to relax, and the energy is mapped on E = −Σ J e·e over pairs of unit vectors, so a positive J favours parallel spins.", "The magnons are from linear spin-wave theory without anisotropy.", "The response is on a k-mesh of 84 points, with 252 empty bands and a smearing of 0.05 eV.", "Moments on 4d and 5d elements, here Ir, often shrink when they're turned far, which this model leaves out. Of the insulators on which we first tested this response against measurement, only one had such spins.", "The Curie–Weiss temperature is much rougher than an ordering temperature, and can have the wrong sign where couplings compete.", "A coupling's neighbours are the number of such pairs that an atom of its first site has, on average.", "With the same couplings, quantum spins S would have mean-field and Curie–Weiss temperatures (S + 1)/S times as large as these classical ones.", "An element's sites are numbered as they come in the structure.", "The values leave out spin–orbit coupling.", "The remaining notes are on the crystal's structure and ground state.", "With spin–orbit coupling a gap in r²SCAN is usually too narrow, so it needn't be nearer the real one than the gap without.", "The magnetic orders were compared without spin–orbit coupling, which is strong on Ir, and can change which is lowest.", "r²SCAN can choose the wrong magnetic order, or give one to a crystal that really has none."], "caution": "The crystal's structure or ground state is in some doubt; see the notes after the results.", "structure": {"cell": {"a": 4.39, "b": 5.42, "c": 7.226, "beta": 107.24}, "sites": [["Ba", "1a", 0, 0, 0], ["La", "2n", 0.3352, 0.5, 0.7004], ["Ir", "1g", 0.5, 0, 0.5], ["O", "2m", 0.3911, 0, 0.742], ["O", "2n", 0.167, 0.5, 0.001], ["O", "4o", 0.2081, 0.2632, 0.3864]], "relaxed_in": "r²SCAN", "starting_structure": "a calculated one from the Alexandria database"}, "values": {"neel_temperature_K": 131, "mean_field_temperature_K": 213, "curie_weiss_temperature_K": -215, "model_keeps_the_order": true, "magnon_bandwidth_meV": 40, "fastest_magnon_speed_km_per_s": 21, "slowest_magnon_speed_km_per_s": 9.4, "mean_spins_with_what_they_induce_μB": {"Ir": 2.78}, "chief_couplings": [{"pair": "Ir–Ir", "distance_Å": 4.39, "neighbours": 2, "spins": "opposed", "J_meV": -14.7}, {"pair": "Ir–Ir", "distance_Å": 5.42, "neighbours": 2, "spins": "opposed", "J_meV": -11.3}, {"pair": "Ir–Ir", "distance_Å": 7.26, "neighbours": 2, "spins": "opposed", "J_meV": -1.6}]}, "ground_state": {"method": "r²SCAN", "program": "dft", "energy_above_hull_meV_per_atom": 44, "magnetic_order": "antiferromagnetic"}, "notes_on_the_results": {"notes": ["In this calculation it is an insulator. The moments on O1 (0.20 μB) and O3 (0.15 μB) count as induced, and not as spins.", "All of one atom's couplings add up to: Ir +55.1 meV. In such a sum each counts as positive where it favours this order. The model fades them out between 7 and 14 Å, and each sum is of the faded ones, though the chief couplings are given whole. In the model, parallel spins lie 55 meV per spin above this order, with the structure held.", "In the model this order is stable against every small turn, so no spiral, canting or other order lies lower.", "The remaining notes are on the crystal's structure and ground state.", "Without a U, the gap in r²SCAN of a compound with moments on an open d shell can be several times too narrow."]}, "run_times": {"this_property": ["r²SCAN single point (24 atoms, 45 k-points, spin-polarised, light settings): 8 s on 16 vCPUs (AMD EPYC).", "r²SCAN single point with exchange couplings (24 atoms, 84 k-points, spin-polarised): 5.1 min on 16 vCPUs (AMD EPYC).", "UppASD, classical Heisenberg Monte Carlo temperature scan with the model's ground state and spin waves (2 spins and 64 couplings per cell, supercells of some thousands of spins): 24 s on 16 vCPUs (AMD EPYC).", "Together these used 90 vCPU-minutes."]}}